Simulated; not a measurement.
{"step": "MoBr3* → MoBr2* + Br*", "covered_by": "Si*, 24 in the cell, or 17.7 a nm²", "face": "Mo₃Si(110)", "about": "Part of a network of reactions for the thermal atomic layer deposition of Mo3Si on itself. The slab was cut from the crystal at rev-vdW-DF2's lattice (a = 4.891 Å), and is 6.7 Å thick, with its lowest 44% of atoms held and Si outermost. In rev-vdW-DF2 it had the lowest surface energy of 15 endings of 5 low-index faces that aren't polar, each in its smallest cell, at chemical potentials midway between those of the film's equilibria with its two neighbouring solids. In rev-vdW-DF2's tests of this slab with Cl, CO and an adatom, a finer k-mesh than the energies' moved an energy of adsorption by up to 0.008 eV (0.5%), a wider cell (where the site was the same) by 0.005 eV (0.3%), and more held layers by 0.05 eV (3.1%), where the percentages are of those energies' mean size.", "method": "Plane-wave PAW DFT in our DFT code. rev-vdW-DF2 made the structures and vibrations, from starts that learned potentials proposed, and r²SCAN+rVV10, optB88-vdW and RPBE are single points on those structures. optB88-vdW is close kin to rev-vdW-DF2, so their agreement shows little. RPBE has no dispersion, so it binds large fragments too weakly, to the slab and to each other. A star marks what is adsorbed. Energies are electronic, with no zero-point energy unless they say so. PET-MAD ran with D3 dispersion. The slab is Mo48Si24, with its lowest 32 atoms held, in a cell of 1.35 nm² by 25 Å, with a dipole correction. Its k-mesh is 2×2 shifted for structures and 3×3 shifted for energies, which are extrapolated from a Gaussian smearing of 0.2 eV. Each energy had a search for lower electronic states. rev-vdW-DF2's also tested for a magnet, and the other methods have spin only where it found one. In a bond or a structure the slab's atoms are marked (s) and the layer's (l), and z is from the slab's highest atom under the layer alone. Atoms count as bonded within 1.22 times the sum of their covalent radii plus 0.1 Å, and hollows of different stacking aren't told apart. Wavenumbers are with the slab held still, so by the reduced mass the stretch of a bond to one of its atoms is too low, by up to about half where that atom is much the lighter. The layer is held still too, so the stretch of a heavy atom's bond to one of its light atoms can be several times too low. The layer serves as the surface. Its atoms stay near their places in the lowest arrangement found in which all touch the slab, and none of the slab's moves by over about 1.8 Å. Each energy is taken against that layer alone. Whatever the equation names is added to the whole layer. Whether such a layer would form, or last at a process's temperature, isn't tested here. Each reactant and product is at its lowest found, in a cell of its own with the whole layer.", "the_layer_alone_in_rev-vdW-DF2": {"copies_by_their_bonds": {"Si to 1 Si": 7, "Si to 3 Mo and 2 Si": 5, "Si to 2 Mo and 2 Si": 4, "Si to 1 Mo": 3, "Si to 2 Mo and 1 Si": 2, "Si to 3 Mo and 1 Si": 2, "Si to 3 Mo and 3 Si": 1}, "contacts_of_bonding_length_between_copies": {"Si–Si": 40}}, "search": "The learned potential PET-MAD began 18 scans and 40 guesses with the bonds half made, and refined the lowest. DFT tried 2 of its lowest paths, and a lower one may exist. Moves between sites are taken to be faster than the step.", "known_errors": ["Against 15 barriers of small molecules on Ru, Rh, Ir and NiAl, derived from measurements (three are those of functionals that match molecular beams, one of them RPBE), the mean absolute error was 0.41 eV (46% of the mean size) in rev-vdW-DF2, 0.50 (55%) in r²SCAN+rVV10, 0.35 (39%) in optB88-vdW and 0.16 (18%) in RPBE. On average rev-vdW-DF2 put the 7 from the gas 0.56 eV (77%) too low, the 5 splittings on the surface 0.29 eV (31%) too low and the 3 recombinations 0.28 eV (22%) too high. In rev-vdW-DF2, 29 differences between them of over 0.2 eV (0.87 on average) were 58% off, and 86% had the right sign. So rev-vdW-DF2 missed our pass mark (0.2 eV and 25%, with differences under 50% off and 85% right in sign). RPBE met it. Trends between faces are barely tested. No measured case had a halogen, a precursor or a large ligand, or was on Mo or a silicide.", "In all 26 whole reactions that were checked against tabulated enthalpies (of metal halides, carbonyls and RuO₄), all four methods put the way from the gaseous precursor to the film too far uphill, by a mean 1.6 to 1.9 eV a molecule (47% to 57% of the mean size). Their spread doesn't show this error, and how it's shared among the steps is unknown.", "That check is of clean faces. Among spectators only two values were checked, water's binding among O on Ru and CO's barrier to burning among O on Rh (with 0.44 of a layer, against the measured 0.5), and the mean absolute error was 0.18 eV (20% of the mean size) in rev-vdW-DF2, 0.33 (37%) in r²SCAN+rVV10, 0.18 (21%) in optB88-vdW and 0.27 (30%) in RPBE. These are too few for a pass.", "A lower arrangement may exist. A fragment that is no step's reactant has seldom had such a start.", "Of 161 random states and tops on covered faces, a search twice as long from another seed found one lower by over 0.1 eV for 29 (18%), by 1.12 eV at most, and only a higher one for 25. It found one for 1 of the 2 that had none.", "In 14 random cases with no spin in the narrower cells, VASP's r²SCAN+rVV10 gave the saddles' heights over their two ends within 0.008 eV of this program's on average (1.0% of their mean size), and 0.04 eV at worst."], "outcome": "The top is a saddle that was converged on DFT's forces, with a negative curvature along its mode. DFT relaxations from its two sides gave the structures before and after it. Those could stop at 0.05 eV/Å, so either may be a shelf and no true minimum.", "top_above_the_reactants_eV": {"covered": {"rev-vdW-DF2": 0.14, "r²SCAN+rVV10": 0.09, "optB88-vdW": 0.14, "RPBE": 0.01, "range": "0.13 eV, of values near zero (0.05 eV without RPBE)"}, "clean": {"rev-vdW-DF2": 0.18, "r²SCAN+rVV10": 0.22, "optB88-vdW": 0.16, "RPBE": 0.12}}, "top_above_the_products_eV": {"covered": {"rev-vdW-DF2": 0.46, "r²SCAN+rVV10": 0.35, "optB88-vdW": 0.31, "RPBE": 0.27, "range": "0.19 eV, 55% of their mean size (0.15 eV without RPBE)"}, "clean": {"rev-vdW-DF2": 0.16, "r²SCAN+rVV10": 0.19, "optB88-vdW": 0.13, "RPBE": 0.21}}, "reaction_energy_eV": {"covered": {"rev-vdW-DF2": -0.32, "r²SCAN+rVV10": -0.26, "optB88-vdW": -0.18, "RPBE": -0.25, "range": "0.14 eV, 55% of their mean size (0.14 eV without RPBE)", "signs": "agree"}, "clean": {"rev-vdW-DF2": 0.01, "r²SCAN+rVV10": 0.03, "optB88-vdW": 0.02, "RPBE": -0.09}}, "rise_of_the_top_from_the_clean_face_eV": {"rev-vdW-DF2": 0.22, "r²SCAN+rVV10": 0.0, "optB88-vdW": 0.16, "RPBE": -0.13, "range": "0.35 eV, 275% of their mean size (0.22 eV without RPBE)", "signs": "differ, but only by RPBE's"}, "rates": {"about": "By transition-state theory, at kT/h over the highest in free energy of the top and the two sides, with no tunnelling, diffusion or count of equivalent paths. Where two fragments meet, a constant is per site, and is to be multiplied by both coverages. The adsorbate's atoms vibrate harmonically on a rigid slab, with imaginary modes and those under 50 cm⁻¹ raised to that, which understates the entropy of what is loosely bound. They leave out the layer's own vibrations and the entropy of its arrangements.", "°C": [200, 300, 400], "forward": {"rev-vdW-DF2_zero_point_change_to_the_top_eV": 0.0, "rev-vdW-DF2_prefactor_over_the_top_at_300_°C_per_s": "1.5e+12", "log10_rate_constant_per_s": {"rev-vdW-DF2": [10.7, 11.0, 11.2], "r²SCAN+rVV10": [11.2, 11.4, 11.5], "optB88-vdW": [10.7, 11.0, 11.2], "RPBE": [12.1, 12.1, 12.1], "range": [1.4, 1.1, 0.9], "range_without_RPBE": [0.5, 0.4, 0.3]}}, "backward": {"rev-vdW-DF2_zero_point_change_to_the_top_eV": 0.0, "rev-vdW-DF2_prefactor_over_the_top_at_300_°C_per_s": "1.7e+12", "log10_rate_constant_per_s": {"rev-vdW-DF2": [7.4, 8.2, 8.8], "r²SCAN+rVV10": [8.6, 9.2, 9.7], "optB88-vdW": [8.9, 9.5, 9.9], "RPBE": [9.5, 9.9, 10.3], "range": [2.1, 1.7, 1.5], "range_without_RPBE": [1.5, 1.3, 1.1]}}}, "in_rev-vdW-DF2": {"apart": {"MoBr3*": "Mo to 5 Si; Br to 1 Si (×2)", "MoBr2*": "Mo to 1 Mo and 6 Si; Br to 1 Si", "Br*": "Br to 1 Si"}, "along_the_path": {"before": {"eV_against_the_top_on_the_structures_mesh": -0.13, "parting_Mo1–Br4_Å": 2.69, "bonded": "Mo to 5 Si; Br to 1 Si (×2)"}, "top": {"eV_against_the_top_on_the_structures_mesh": 0.0, "parting_Mo1–Br4_Å": 3.34, "bonded": "Mo to 5 Si; Br to 1 Si (×2)"}, "after": {"eV_against_the_top_on_the_structures_mesh": -0.06, "parting_Mo1–Br4_Å": 3.97, "bonded": "Mo to 5 Si; Br to 1 Si (×2)"}}, "at_the_top": {"bonds_to_the_slab_Å": {"Mo1–Si(l)": [2.47, 2.48, 2.48, 2.52, 2.53], "Br3–Si(l)": [2.42], "Br4–Si(l)": [2.34]}, "own_bonds_Å": {"Mo1–Br2": 2.55, "Mo1–Br3": 2.82}, "bader_charge_e": -1.08, "bader_charges_e": {"Mo1": 0.49, "Br2": -0.49, "Br3": -0.51, "Br4": -0.58}, "work_function_eV": {"the_layer_alone": 4.65, "with_it": 5.2}, "wavenumbers_cm-1": "27i 31 38 43 66 83 124 144 167 197 215 248", "structure_Å": "Mo1 0.00 0.00 3.07; Br2 -2.20 0.30 4.31; Br3 0.99 1.99 4.81; Br4 1.53 -1.68 5.51; Si(l) -1.31 -1.68 1.80; Si(l) 1.51 0.16 1.04; Si(l) 0.19 2.41 2.56; Si(l) 2.07 -1.36 3.26; Si(l) -1.11 0.74 0.92"}}, "doubts": ["Some of these results are doubtful; see the notes after them."], "notes_on_the_results": {"doubts": ["MoBr3* moves an atom of the slab or the layer by 1.16 Å, so it doesn't simply lie on the face as that was cut.", "In rev-vdW-DF2 1 of 4 starts of MoBr3* didn't stay as they were. The lowest of those became MoBr2* + Br*, 0.26 eV above the given state, which may be short-lived.", "MoBr2* moves an atom of the slab or the layer by 0.99 Å, so it doesn't simply lie on the face as that was cut.", "The top moves an atom of the slab or the layer by 1.3 Å, so it doesn't simply lie on the face as that was cut."]}, "run_times": ["a search for a fragment's layers with the learned potential PET-MAD (104 atoms): 2,033 s on 16 vCPUs (AMD EPYC).", "anneals by molecular dynamics, and relaxations with a learned potential, and not DFT (96 atoms): 96 s on one shared H100.", "relaxations with a learned potential, and not DFT (96 atoms): 3 s on one shared H100.", "rev-vdW-DF2 relaxation of a slab in our DFT code, 5 runs (96 atoms): 106 to 298 s each on 16 vCPUs (AMD EPYC, Intel Xeon).", "rev-vdW-DF2 single point on a slab in our DFT code, with a search for lower electronic states, 4 runs (96 to 100 atoms): 51 to 782 s each on 16 vCPUs (AMD EPYC, Intel Xeon).", "a search for a fragment's poses with the learned potential PET-MAD (100 atoms): 1,058 s on 16 vCPUs (Intel Xeon).", "a search for a step's saddles with the learned potential PET-MAD (100 atoms): 1,099 s on 16 vCPUs (Intel Xeon).", "rev-vdW-DF2 search for a saddle and its ends in our DFT code, with the learned potential PET-MAD choosing the steps (100 atoms): 472 s on 16 vCPUs (AMD EPYC).", "r²SCAN+rVV10 single point on a slab in our DFT code, with a search for lower electronic states, 2 runs (96 to 100 atoms): 280 to 382 s each on 16 vCPUs (AMD EPYC, Intel Xeon).", "optB88-vdW single point on a slab in our DFT code, with a search for lower electronic states, 2 runs (96 to 100 atoms): 88 to 119 s each on 16 vCPUs (AMD EPYC, Intel Xeon).", "RPBE single point on a slab in our DFT code, with a search for lower electronic states, 2 runs (96 to 100 atoms): 63 to 72 s each on 16 vCPUs (Intel Xeon).", "rev-vdW-DF2 force constants of an adsorbate by finite differences in our DFT code (100 atoms): 860 s on 16 vCPUs (Intel Xeon)."]}